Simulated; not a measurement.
{"formula": "ZrOs2", "space_group": "P6_3/mmc", "property": "surface energy and work function", "of": {"face": "(0 0 0 1)", "terminations": ["half a plane of Zr, with Os at 0.58 Å beneath it as cut", "half a plane of Zr, with 3 Os at 1.57 Å beneath it as cut"]}, "method": {"name": "r²SCAN on a slab", "program": "dft", "known_error": "In our r²SCAN tests, work functions were 0.2 eV too low on average and up to 0.7 (37 faces of 16 crystals), and five elements' mean surface energies within 21% of measurement; compounds' are untested."}, "notes": ["The surface stress is rough: in our test on one face of a metal, it went from 0.8 to 1.9 N/m with the mesh and the thickness.", "The cut leaves half of one plane on each side, and a face that ends in a whole plane can have very different values.", "The cut breaks 38.5 Zr–Os (3.04 to 3.08 Å), 12.8 Os–Os (2.65 Å) and 8.5 Zr–Zr (3.14 to 3.21 Å) bonds per nm², for the two new faces together.", "The slab's two sides differ, so its energy and stress are their means, and any pair of numbers is in the order of the terminations.", "The slab is bare and stoichiometric. A learned potential (PET-OMat) chose its cut and starting positions, from which r²SCAN relaxed it, with its middle held. A reconstruction may have been missed, and no other thickness was tried.", "The values leave out spin–orbit coupling."], "caution": "The crystal's structure or ground state is in some doubt; see the notes after the results.", "values": {"mean_surface_energy_J_per_m2": 2.96, "work_function_eV": [3.89, 3.66], "mean_tensile_surface_stress_averaged_over_directions_N_per_m": 3.6, "outer_atoms_move_out_from_slab_middle_A": [{"Zr": -0.02}, {"Zr": -0.35}]}, "structure": {"cell": {"a": 5.197, "c": 8.585}, "sites": [["Zr", "4f", "1/3", "2/3", 0.0672], ["Os", "2a", 0, 0, 0], ["Os", "6h", 0.8277, 0.6554, 0.25]], "relaxed_in": "r²SCAN", "starting_structure": "a measured one from the Crystallography Open Database", "slab": {"atoms": 48, "thickness_A": 17.2, "surface_cell": {"a": 5.2, "b": 9.0, "gamma": 90.0}}}, "ground_state": {"method": "r²SCAN", "program": "dft", "energy_above_hull_meV_per_atom": 0, "magnetic_order": "none"}, "notes_on_the_results": {"notes": ["Another cut of this face gives 2.91 J/m², as the mean of its two sides.", "Another cut of this face gives 2.96 J/m².", "The remaining notes are on the crystal's structure and ground state.", "Learned potentials relaxed some other structures of this formula and put them higher, and DFT didn't calculate them, so one may still be lower."]}, "run_times": {"this_property": ["The learned potential PET-OMat, first guess at the structure, which DFT may not use (12 atoms): 9 s on 4 vCPUs (AMD EPYC).", "The learned potential PET-OMat, screening and relaxations of candidate slabs, 3 runs (at most 112 atoms): from 49 s (1 face) to 3.1 min (12 faces) on 16 vCPUs (AMD EPYC), summing to 5.2 min.", "r²SCAN relaxation in a fixed cell (48 atoms, 21 k-points, cell with vacuum, 6 steps): 3.2 min on 16 vCPUs (AMD EPYC).", "r²SCAN relaxation in a fixed cell, 2 runs (cell with vacuum): 72 s (24 atoms, 49 k-points, 7 steps) and 2.0 min (36 atoms, 35 k-points, 6 steps) on 4 vCPUs (Intel Xeon 6975P-C).", "r²SCAN single point, 6 runs: from 19 s (12 atoms, 968 k-points) to 2.9 min (36 atoms, 77 k-points, cell with vacuum) on 4 vCPUs, summing to 12 min.", "r²SCAN relaxation in a fixed cell, 2 runs (48 atoms, 28 k-points, cell with vacuum, 7 steps): 90 s to 2.5 min each on 16 vCPUs.", "r²SCAN single point, 3 runs: from 39 s (24 atoms, 528 k-points) to 99 s (48 atoms, 66 k-points, cell with vacuum) on 16 vCPUs (AMD EPYC), summing to 3.5 min.", "Together these used 5.3 vCPU-hours.", "These runs were for 5 cuts of its faces together."]}}